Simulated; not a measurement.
{"formula": "CsAsTeO6", "space_group": "P312", "property": "spin–orbit splittings at the band edges", "method": {"name": "r²SCAN with spin–orbit coupling", "program": "dft", "known_error": "In our tests on 11 semiconductors with no atom heavier than tellurium, r²SCAN's split-off energies were typically 5% under the measured ones (in Carrier and Wei, arXiv:cond-mat/0403409), while its gaps are usually too narrow, and its spin splittings have had only one test against measurement (Sakano et al., arXiv:1205.3005)."}, "notes": ["The bands, and so the gap, were made self-consistent with spin–orbit coupling, with no atom moved.", "Coordinates of k are in the reciprocal axes of the conventional cell.", "The remaining notes are on the crystal's structure and ground state.", "The gap in r²SCAN is typically 20 to 30% too narrow, by our tests."], "structure": {"cell": {"a": 5.029, "c": 6.883}, "sites": [["Cs", "1a", 0, 0, 0], ["As", "1d", "1/3", "2/3", 0.5], ["Te", "1f", "2/3", "1/3", 0.5], ["O", "6l", 0.0131, 0.3902, 0.6551]], "relaxed_in": "r²SCAN", "starting_structure": "a calculated one from the Alexandria database"}, "values": {"r²SCAN_gap_without_the_coupling_eV": 3.71, "r²SCAN_gap_with_the_coupling_eV": 3.71, "valence_top_at": "near k = (0.33, 0.33, 0.33)", "conduction_bottom_at": "Γ", "valence_spin_splitting_meV": 1, "conduction_spin_splitting_meV": 0, "conduction_spin_splitting_coefficient_α_eV_Å": "under 0.05"}, "ground_state": {"method": "r²SCAN", "program": "dft", "energy_above_hull_meV_per_atom": 0, "magnetic_order": "none"}, "notes_on_the_results": {"notes": ["Without the coupling, neither edge is a threefold level that lies clear of the other bands, so no split-off energy is given.", "Spins at the valence edge: the band's two branches lie 1.4 meV apart. The edge is a valley away from the k-points at which time reversal makes them meet, so it has no linear coefficient.", "Spins at the conduction edge: the band's two branches lie within 1 meV of each other. Near Γ they have no splitting that is linear in k, or one with a coefficient under 0.05 eV Å."]}, "run_times": {"this_property": ["r²SCAN+SOC single point with band energies (9 atoms, 81 k-points, with a search for the band edges over many further k-points): 17 s on 16 vCPUs (Intel Xeon)."]}}